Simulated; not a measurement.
{"formula": "VFe2Ni6", "space_group": "C2/m", "property": "electric field gradients and quadrupole couplings", "method": {"name": "r²SCAN", "program": "our DFT code", "known_error": "In our tests on 74 crystals, none a known magnet or with a U, 83 quadrupole couplings lay typically 10% from the measured ones, but small ones can be far off, and in four salts with nearly degenerate d orbitals Fe's Mössbauer splittings were mostly 1.6 to 3 times too large."}, "notes": ["The gradients are for atoms at rest. Vzz is the tensor's principal value of largest size. A coupling is the size of eQVzz/h, for the isotope's tabulated quadrupole moment Q (Stone, IAEA, INDC(NDS)-0833, 2021). A site's number counts its element's sites in the structure's order.", "The gradients are those of the magnetic state, whose order, uneven filling of the orbitals or slight distortion can give a site a gradient or an asymmetry that the structure's symmetry forbids. Where it makes a site's atoms differ, the largest is given. An NQR line leaves out the hyperfine field of that order, which would split it.", "The remaining notes are on the crystal's structure and ground state.", "r²SCAN puts the magnetic metals Cr, Fe and Co too low in energy beside many of their compounds, so one that has been made can seem unstable, most of all where that element is among its competing phases.", "r²SCAN can give a metal moments that are too large, or that the real one lacks, and can choose the wrong order."], "caution": "Some of these results are doubtful; see the notes after them.", "values": {"sites": {"V": {"Vzz_1e21_V_per_m2": -0.65, "asymmetry": 0.86, "Vzz_axis": "along b", "isotope": "51V", "quadrupole_coupling_size_MHz": 0.82, "highest_NQR_line_MHz": 0.162}, "Fe": {"Vzz_1e21_V_per_m2": 0.24, "asymmetry": 0.34}, "Ni1": {"Vzz_1e21_V_per_m2": 1.93, "asymmetry": 0.57, "isotope": "61Ni", "quadrupole_coupling_size_MHz": 7.56, "highest_NQR_line_MHz": 3.98}, "Ni2": {"Vzz_1e21_V_per_m2": -1.11, "asymmetry": 0.13, "isotope": "61Ni", "quadrupole_coupling_size_MHz": 4.33, "highest_NQR_line_MHz": 2.17}, "Ni3": {"Vzz_1e21_V_per_m2": -1.57, "asymmetry": 0.03, "isotope": "61Ni", "quadrupole_coupling_size_MHz": 6.16, "highest_NQR_line_MHz": 3.08}}}, "structure": {"cell": {"a": 7.969, "b": 3.524, "c": 7.507, "beta": 109.04}, "sites": [["V", "2a", 0, 0, 0], ["Fe", "4i", 0.3276, 0, 0.7704], ["Ni", "4i", 0.0009, 0, 0.6666], ["Ni", "4i", 0.3347, 0, 0.1118], ["Ni", "4i", 0.3356, 0, 0.4475]], "relaxed_in": "r²SCAN", "starting_structure": "a calculated one from the Alexandria database"}, "ground_state": {"method": "r²SCAN", "program": "our DFT code", "energy_above_hull_meV_per_atom": 71, "magnetic_order": "ferrimagnetic"}, "notes_on_the_results": {"notes": ["By Löwdin's projections, V's d orbitals hold 3.99 electrons, and dxy + dx²−y² − (dxz + dyz)/2 − dz² is −0.04, with z along the axis of Vzz. These counts move charge from anions to cations, so they compare only between sites with like neighbours, and to about 0.03 electron. A positive imbalance makes Vzz more positive, but uneven p orbitals, which aren't counted, often outweigh it.", "The gradient at Ni1, Ni2 and Ni3 is less sure than the known error says. In our repeats of gradients over 0.3 × 10²¹ V/m² that passed our other checks, our DFT code's and VASP's sizes differed by over a quarter at 17 of 48 sites of Ni and 12 of 44 of Ir, against 4% of all others.", "At Fe, Ni1, Ni2 and Ni3, a coarser mesh of k-points may change the gradient by up to a quarter, or by 0.04 × 10²¹ V/m² where it is small.", "Where the asymmetry is near 1, Vzz's sign and axis say little."]}, "run_times": {"this_property": ["Our DFT code, r²SCAN single point with electric field gradients, 2 runs (9 atoms, spin-polarised): 2.2 min (1,944 k-points) and 4.7 min (4,200 k-points) on 16 vCPUs (AMD EPYC).", "Our DFT code, r²SCAN single point (9 atoms, 980 k-points, spin-polarised): 86 s on 16 vCPUs (AMD EPYC).", "Together these used 2.2 vCPU-hours."]}}